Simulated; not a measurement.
{"formula": "Yb", "space_group": "Fm-3m", "property": "sound speeds, the Debye temperature, and rough estimates of the thermal conductivity", "method": {"name": "Christoffel's equation for sound, starting from the crystal as relaxed in revPBE+D3", "program": "dft", "run_in": "revPBE+D3", "by_quantity": ["Debye temperature, longitudinal speed of sound, transverse speed of sound: revPBE+D3, from the elastic constants"], "in_general": "The elastic constants, from strained cells in the ground state's own method, give the speeds and the Debye temperature. Cahill's model gives the conductivity of a glass, and Slack's formula a rough one for the crystal, with no scattering calculated and the anharmonicity guessed from Poisson's ratio. In our test on 51 measured crystals, with r²SCAN's elastic constants, Slack's was typically off by a factor of 2.6, either way. The ground state's own program gives the stresses. Our own scripts fit the elastic constants to them, and apply the published formulas."}, "structure": {"cell": {"a": 5.094}, "sites": [["Yb", "4a", 0, 0, 0]], "relaxed_in": "revPBE+D3", "starting_structure": "a measured one from the Crystallography Open Database"}, "values": {"longitudinal_sound_speed_of_a_polycrystal_in_km/s": 2.11, "shear_sound_speed_of_a_polycrystal_in_km/s": 1.23, "Debye_mean_of_the_sound_speeds_in_km/s": 1.23, "highest_sound_speed_in_any_direction_in_km/s": 2.66, "lowest_sound_speed_in_any_direction_in_km/s": 0.61, "acoustic_impedance_of_a_polycrystal_in_MRayl": 18.4, "Debye_temperature_from_the_elastic_constants_in_K": 114, "least_lattice_thermal_conductivity_at_300_K_by_Cahill's_model_in_W/(m_K)": 0.24, "lattice_thermal_conductivity_at_300_K_by_Slack's_formula_in_W/(m_K)": null}, "notes_on_the_results": {"notes": ["Sound, from the elastic constants by the DFT code's revPBE+D3: in a polycrystal 2.11 km/s lengthwise and 1.23 in shear, from a bulk modulus of 21.2 GPa, a shear modulus of 13.2 GPa and a density of 8.69 g/cm³. Its acoustic impedance is 18.4 MRayl.", "The three waves' speeds in km/s are 1.86, 1.86 and 1.72 along a. Over all directions they range from 0.61 to 2.66.", "Debye temperature: 114 K, from a mean speed of 1.23 km/s, which is over the single crystal's directions and weights the slowest waves most.", "Cahill's model gives 0.24 W/(m K) at 300 K for the conductivity that its lattice would have as a glass, which is roughly the least that it could have.", "In revPBE+D3 it is a metal, whose electrons carry and scatter heat, so Slack's estimate is left out."]}, "run_times": {"this_calculation": ["revPBE+D3 relaxation in a fixed cell for the elastic constants, 2 runs (1 atom, 23×23×23 k-mesh, 1 step): 18 s each on 4 vCPUs (AMD EPYC)."]}}